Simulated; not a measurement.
{"formula": "CaInSnBi", "space_group": "Pmmm", "property": "optical response and colour of a metal", "method": {"name": "r²SCAN+rVV10", "program": "dft", "known_error": "In our tests on 21 metals, its reflectance near 633 nm missed the measured one by 4 percentage points in the median, but by 19 to 28 in copper, TiN and AuAl₂, and in an earlier test by 38 in VN."}, "notes": ["The spectrum is that of independent particles, without local fields or spin–orbit coupling. The free electrons' damping isn't calculated, but taken as 0.1 eV. The transitions between bands are smeared by 0.1 eV, and their lifetimes, which would smooth peaks and dips, are left out.", "A reflectance is a flat surface's at normal incidence, and the colour is that of its mirror reflection in daylight. They and ε are means over polarisations. The film is free-standing and has that mean ε, and the sunlight is AM1.5G. The sphere is far smaller than the wavelength, and a value for a range is a mean over photon energy.", "The lowest plasmon is taken as the first energy at which ε₁ rises through zero with an ε₂ under 2, or under 5 if that zero is sharp. The strongest peak of energy loss can lie far higher. Over 8 eV ε₁ often grazes zero, so the plasmon can be many eV wide, and another zero could have counted. Its energy hasn't been tested against measurement."], "values": {"unscreened_plasma_energy_of_free_electrons_eV": 7.09, "least_unscreened_plasma_energy_over_polarisations_eV": 5.98, "polarisation_of_plasmon_and_onset": "along c", "lowest_plasmon_eV": 12.07, "interband_onset_eV": null, "reflectance_percent": {"450 nm": 72, "550 nm": 75, "633 nm": 75, "650 nm": 75}, "permittivity_at_633_nm": {"ε1": -19, "ε2": 20}, "interband_ε2": {"0.5 eV": 91, "0.75 eV": 57, "1 eV": 42, "1.25 eV": 30, "1.5 eV": 23, "2 eV": 18, "3 eV": 8.0, "5 eV": 4.8}, "plasmonic_quality_−ε1/ε2_at_633_nm": 0.96, "colour_CIELAB": {"L*": 89, "a*": -1, "b*": 3, "C*": 3}, "sunlight_absorbed_by_an_opaque_piece_percent": 22, "daylight_through_a_10_nm_film_percent": 22, "width_of_hyperbolic_range_eV": 0.0, "absorption_of_a_small_sphere_in_water_um2_per_um3": {"400 to 700 nm": 14, "700 to 1350 nm": 2.6}, "mean_interband_ε2_from_800_to_2500_nm": 45}, "structure": {"cell": {"a": 4.679, "b": 4.699, "c": 5.01}, "sites": [["Ca", "1a", 0, 0, 0], ["In", "1g", 0, 0.5, 0.5], ["Sn", "1d", 0.5, 0, 0.5], ["Bi", "1f", 0.5, 0.5, 0]], "relaxed_in": "r²SCAN+rVV10", "starting_structure": "a calculated one from the Alexandria database"}, "ground_state": {"method": "r²SCAN+rVV10", "program": "dft", "energy_above_hull_meV_per_atom": 67, "magnetic_order": "none"}, "notes_on_the_results": {"notes": ["The free electrons' plasma energy is 7.09 eV (6.0 along a, 7.3 along b and 7.8 along c). The plasmon is given for light polarised along c, where the crystal conducts best. With the transitions between bands, the lowest plasmon lies at 12.07 eV, where that polarisation's ε₁ rises through zero and ε₂, with the free electrons' part, is 0.30.", "For light polarised along c, the ε₂ of the transitions between bands is already over 1 at 0.3 eV, the lowest energy that is looked at, so no onset is given. A clear window, in which it stays under 1 just above the plasmon, is looked for only where the plasmon lies under 5 eV.", "At 633 nm, depending on the polarisation, it reflects 70% along a, 77% along b and 78% along c, a contrast of 8 points.", "The absorption of a small sphere of it in water has no strong, clear peak between 0.5 and 5 eV, but rises to 108 μm² per μm³ by 5 eV. The sphere's plasmon needs ε₁ near −3.5 and a small ε₂."]}, "run_times": {"this_property": ["r²SCAN+rVV10 single point with independent-particle optics (4 atoms, 560 k-points, 280-point k-mesh for the optics, 64 bands, k·p interpolation between the k-points): 40 s on 4 vCPUs (AMD EPYC)."]}}